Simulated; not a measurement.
{"formula": "C28H24CoN4O10", "space_group": "P-1", "property": "orbital make-up of the electronic states", "method": {"name": "r²SCAN+rVV10, with Löwdin's projections of the states", "program": "our DFT code", "known_error": "In our tests on 61 crystals, our DFT code and VASP agreed within 0.05 eV on a centre and 1 point on a share nine times in ten, but another choice of orbitals often changes a share by 10 to 60% of itself, and typically moves a centre by 0.1 eV, or by 0.3 for an early metal's d and 0.7 for a metal's p."}, "notes": ["Our DFT code projects the states on free atoms' orbitals, made orthogonal by Löwdin's method, and our own script averages over energy, so counts and shares are approximate.", "A shell's centre is the mean energy of the middle 80% of its filled states, over all its element's atoms, and its marks are the means around their 10% and 90% points. Its count includes its share of the bonds, so a formally empty shell has one too.", "Energies are from the valence-band top, and states are counted down to −12 eV. A shell may have gaps between its marks, so its centre is a mean and needn't be a level. Weight in a distant band can pull a mark far out, and the centre too.", "The shares of the highest filled and the lowest empty state are means over any states that are degenerate with them. Those within 0.3 eV can differ, since a flatter band nearby can outweigh that state.", "The rest of the states lies in shells that aren't named, such as most elements' outer s, or in no orbital, as between the atoms. Most metals' empty p shells aren't projected on, so their neighbours' counts and shares take in part of that weight.", "The remaining notes are on the crystal's structure and ground state.", "Without a U, the gap in r²SCAN+rVV10 of a compound with moments on an open d shell can be several times too narrow.", "r²SCAN+rVV10 can choose the wrong magnetic order, or give one to a crystal that really has none."], "caution": "Some of these results are doubtful; see the notes after them.", "structure": {"cell": {"a": 7.235, "b": 9.048, "c": 9.824, "alpha": 81.29, "beta": 81.98, "gamma": 77.67}, "sites": [["N", "2i", 0.1085, 0.6976, 0.1715], ["N", "2i", 0.3759, 0.3829, 0.8552], ["H", "2i", -0.0005, 0.3637, 0.3109], ["H", "2i", 0.08, 0.5113, 0.085], ["H", "2i", 0.0826, 0.7407, 0.5048], ["H", "2i", 0.0961, 0.1237, 0.179], ["H", "2i", 0.1573, 0.8692, 0.2684], ["H", "2i", 0.1741, 0.0215, 0.4384], ["H", "2i", 0.2349, 0.1756, 0.0476], ["H", "2i", 0.3364, 0.1814, 0.799], ["H", "2i", 0.4198, 0.5898, 0.8965], ["H", "2i", 0.4185, 0.2556, 0.5495], ["H", "2i", 0.4346, 0.0696, 0.2548], ["H", "2i", 0.5118, 0.6785, 0.6518], ["Co", "1a", 0, 0, 0], ["C", "2i", 0.0258, 0.5399, 0.4318], ["C", "2i", 0.0308, 0.4758, 0.3096], ["C", "2i", 0.0745, 0.6841, 0.4166], ["C", "2i", 0.0712, 0.5555, 0.1823], ["C", "2i", 0.1165, 0.7593, 0.2875], ["C", "2i", 0.1944, 0.9435, 0.7127], ["C", "2i", 0.3174, 0.011, 0.4648], ["C", "2i", 0.3538, 0.9707, 0.6029], ["C", "2i", 0.3777, 0.2895, 0.7588], ["C", "2i", 0.424, 0.5215, 0.8143], ["C", "2i", 0.4234, 0.3346, 0.6205], ["C", "2i", 0.4736, 0.5677, 0.6767], ["C", "2i", 0.4627, 0.04, 0.3623], ["C", "2i", 0.4741, 0.476, 0.5736], ["O", "2i", 0.0743, 0.8734, 0.6854], ["O", "2i", 0.1384, 0.7736, 0.0489], ["O", "2i", 0.1845, 0.0877, 0.0989], ["O", "2i", 0.1908, -0.0016, 0.8243], ["O", "2i", 0.3252, 0.3422, 0.9851]], "relaxed_in": "r²SCAN+rVV10", "starting_structure": "a measured one from the Crystallography Open Database"}, "values": {"filled_shells": {"N 2p": {"electrons_per_atom": 2.1, "centre_eV": -7.74, "lower_mark_eV": -9.3, "upper_mark_eV": -4.0}, "H 1s": {"electrons_per_atom": 0.6, "centre_eV": -7.41, "lower_mark_eV": -10.2, "upper_mark_eV": -4.9}, "Co 3d": {"electrons_per_atom": 7.2, "centre_eV": -1.75, "lower_mark_eV": -4.9, "upper_mark_eV": 0.0}, "C 2p": {"electrons_per_atom": 2.6, "centre_eV": -6.15, "lower_mark_eV": -9.9, "upper_mark_eV": -2.6}, "O 2p": {"electrons_per_atom": 4.7, "centre_eV": -4.5, "lower_mark_eV": -8.8, "upper_mark_eV": -1.9}}, "shares_within_0.3_eV_of_the_valence_band_top_percent": {"Co 3d": 91, "O 2p": 6, "C 2p": 2, "the rest": 1}, "shares_within_0.3_eV_of_the_conduction_band_bottom_percent": {"C 2p": 56, "N 2p": 24, "O 2p": 15, "Co 3d": 2, "the rest": 3}, "shares_of_the_highest_filled_state_percent": {"Co 3d": 90, "O 2p": 6, "C 2p": 2, "the rest": 1}, "shares_of_the_lowest_empty_state_percent": {"C 2p": 55, "N 2p": 24, "O 2p": 12, "Co 3d": 5, "the rest": 3}}, "ground_state": {"method": "r²SCAN+rVV10", "program": "our DFT code", "energy_above_hull_meV_per_atom": 295, "magnetic_order": "antiferromagnetic"}, "notes_on_the_results": {"notes": ["What a shell has below the lowest energy that is counted, as in the 2s bands of N, O and F, is left out, so its count can be short. That limit may run through a band here, so the marks and centres of H 1s may depend on it."]}, "run_times": {"this_property": ["Our DFT code, r²SCAN+rVV10 single point with density of states (134 atoms, 3×3×3 k-mesh, 175-point k-mesh for the density of states, spin-polarised): 24 min on 16 vCPUs (AMD EPYC)."]}}